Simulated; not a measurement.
{"formula": "LuCd2SbO6", "space_group": "R3", "property": "spin–orbit splittings at the band edges", "method": {"name": "r²SCAN with spin–orbit coupling", "program": "dft", "known_error": "In our tests on 11 semiconductors with no atom heavier than tellurium, r²SCAN's split-off energies were typically 5% under the measured ones (in Carrier and Wei, arXiv:cond-mat/0403409), while its gaps are usually too narrow, and its spin splittings have had only one test against measurement (Sakano et al., arXiv:1205.3005)."}, "notes": ["The bands, and so the gap, were made self-consistent with spin–orbit coupling, with no atom moved.", "r²SCAN puts lutetium's filled 4f level too high, so it may form the valence top here or mix into it, where a real crystal's doesn't.", "Coordinates of k are in the reciprocal axes of the conventional cell.", "The remaining notes are on the crystal's structure and ground state.", "The gap of an oxide of Zn, Cd, In or tetravalent Sn in r²SCAN is often half the real one."], "values": {"r²SCAN_gap_without_the_coupling_eV": 2.38, "r²SCAN_gap_with_the_coupling_eV": 2.34, "valence_top_at": "near k = (0, 0, 0.38)", "conduction_bottom_at": "Γ", "valence_spin_splitting_meV": 26, "conduction_spin_splitting_meV": 0, "conduction_spin_splitting_coefficient_α_eV_Å": "under 0.05"}, "structure": {"cell": {"a": 5.567, "c": 14.372}, "sites": [["Lu", "3a", 0, 0, 0], ["Cd", "3a", 0, 0, 0.2251], ["Cd", "3a", 0, 0, 0.7291], ["Sb", "3a", 0, 0, 0.5044], ["O", "9b", 0.0331, 0.6296, 0.2574], ["O", "9b", 0.0606, 0.3414, 0.0982]], "relaxed_in": "r²SCAN", "starting_structure": "a guess, made by putting other elements into another crystal's structure, and relaxing or resizing it with learned potentials"}, "ground_state": {"method": "r²SCAN", "program": "dft", "energy_above_hull_meV_per_atom": 0, "magnetic_order": "none"}, "notes_on_the_results": {"notes": ["Without the coupling, neither edge is a threefold level that lies clear of the other bands, so no split-off energy is given.", "Spins at the valence edge: the band's two branches lie 26 meV apart. The edge lies 0.164 Å⁻¹ from Γ, where time reversal makes them meet, and 16 meV higher than the band there. The mean of the two branches is higher at the edge too, and without the coupling the edge already lies 0.09 Å⁻¹ from Γ. So it has been moved by something besides the splitting, and no linear coefficient describes it. Close to Γ the band's branches part by 2αk, with α of 0.20 eV Å along [0 0 1] and 0.07 across it, which doesn't count as the edge's.", "Spins at the conduction edge: the band's two branches lie within 1 meV of each other. Near Γ they have no splitting that is linear in k, or one with a coefficient under 0.05 eV Å. The fit gives about 0.005, which is too small to be resolved here."]}, "run_times": {"this_property": ["r²SCAN+SOC single point with band energies (10 atoms, 4×4×4 k-mesh, with a search for the band edges over many further k-points): 16 s on 16 vCPUs (Intel Xeon)."]}}